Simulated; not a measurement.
{"formula": "Ra4PbO5", "space_group": "I4", "property": "electric field gradients and quadrupole couplings", "method": {"name": "r²SCAN", "program": "dft", "known_error": "In our tests on 74 crystals, 83 quadrupole couplings of various elements lay typically 10% from the measured ones, and within 25% four times in five, though small ones can be far off."}, "notes": ["The gradients are for atoms at rest. Vzz is the tensor's principal value of largest size. A coupling is the size of eQVzz/h, for the isotope's tabulated quadrupole moment Q (Stone, IAEA, INDC(NDS)-0833, 2021). A site's number counts its element's sites in the structure's order.", "Spin–orbit coupling is left out, which can move the gradients at and beside Pb. In our tests it moved some heavy elements' by next to nothing, and Bi's in Bi₂Se₃ by over half.", "We haven't compared a gradient at Ra and Pb with measurement, so the known error doesn't cover it.", "The remaining notes are on the crystal's structure and ground state.", "Nearly all the compounds of Ra from which the hull is built are copies of like elements' compounds, so a missing competing phase is likelier than usual.", "The gap in r²SCAN is typically 20 to 30% too narrow, by our tests."], "caution": "Some of these results are doubtful; see the notes after them.", "values": {"sites": {"Ra": {"Vzz_1e21_V_per_m2": 13.7, "asymmetry": 0.88}, "Pb": {"Vzz_1e21_V_per_m2": -57.5, "asymmetry": 0.0}, "O1": {"Vzz_1e21_V_per_m2": 7.13, "asymmetry": 0.0, "Vzz_axis": "along c (towards a neighbouring Pb)", "isotope": "17O", "quadrupole_coupling_size_MHz": 4.41, "highest_NQR_line_MHz": 1.32}, "O2": {"Vzz_1e21_V_per_m2": 3.29, "asymmetry": 0.37, "Vzz_axis": "at right angles to c (along its bonds to Pb and Ra)", "isotope": "17O", "quadrupole_coupling_size_MHz": 2.04, "highest_NQR_line_MHz": 0.596}}}, "structure": {"cell": {"a": 8.811, "c": 5.767}, "sites": [["Ra", "8c", 0.1047, 0.2969, 0], ["Pb", "2a", 0, 0, 0.4949], ["O", "2a", 0, 0, 0.1241], ["O", "8c", 0.0941, 0.2979, 0.4991]], "relaxed_in": "r²SCAN", "starting_structure": "a guess, made by putting other elements into another crystal's structure, with its cell estimated from like compounds, by learned potentials and a fit to DFT's volumes"}, "ground_state": {"method": "r²SCAN", "program": "dft", "energy_above_hull_meV_per_atom": 32, "magnetic_order": "none"}, "notes_on_the_results": {"notes": ["By Löwdin's projections, O1's p orbital along the axis of Vzz holds 1.53 electrons, and the two across it 1.72 each on average; O2's p orbital along the axis of Vzz holds 1.61 electrons, and the two across it 1.69 each on average. These counts move charge from anions to cations, so they compare only between sites with like neighbours, and to about 0.03 electron. In our tests an imbalance of under 0.2 electron followed the gradient poorly.", "Where the asymmetry is near 1, Vzz's sign and axis say little.", "The remaining notes are on the crystal's structure and ground state.", "The crystal's relaxation moved far from the starting structure."]}, "run_times": {"this_property": ["r²SCAN single point with electric field gradients (10 atoms, 180 k-points): 38 s on 4 vCPUs (Intel Xeon).", "r²SCAN single point (10 atoms, 180 k-points): 58 s on 4 vCPUs (Intel Xeon).", "Together these used 6.4 vCPU-minutes."]}}